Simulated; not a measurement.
{"formula": "InGaSiF6", "space_group": "P3m1", "property": "Pockels effect", "method": {"name": "r²SCAN perturbation theory for χ⁽²⁾, the Raman tensors, the Born charges and the vibrations at Γ, in a clamped cell at 0 K and at low optical frequency", "program": "The DFT code, with our own scripts for combining those by Veithen, Gonze and Ghosez's formula", "known_error": "The error of these figures isn't known, since our tests against measurement counted no such run."}, "notes": ["The remaining notes are on the crystal's structure and ground state.", "The gap of a halide in r²SCAN is typically 25 to 35% too narrow, by our tests."], "structure": {"cell": {"a": 5.654, "c": 5.002}, "sites": [["In", "1a", 0, 0, 0], ["Ga", "1b", "1/3", "2/3", 0.4534], ["Si", "1c", "2/3", "1/3", 0.5932], ["F", "3d", 0.5236, 0.4764, 0.7876], ["F", "3d", 0.8091, 0.1909, 0.401]], "relaxed_in": "r²SCAN", "starting_structure": "a calculated one from the Alexandria database"}, "values": {"largest_r_pm_per_V": null, "largest_n3r_pm_per_V": null, "largest_n3r_over_the_permittivity_along_the_field_pm_per_V": null}, "ground_state": {"method": "r²SCAN", "program": "dft", "energy_above_hull_meV_per_atom": 71, "magnetic_order": "none"}, "notes_on_the_results": {"notes": ["This run failed a check, so its figures are only in these notes, as calculated, and aren't given as values. The clamped permittivity, which follows the same vibrations, rests on a polar vibration so soft, at 43 cm⁻¹, that a small error in the forces would change it by more than a fifth. That vibration's kinetic energy is 52% F and 41% In. The polar vibrations' springs are so weak, above all that of the one at 43 cm⁻¹, that an error of 0.06 eV/Å² in the force constants could change the result by more than a quarter.", "The electrons' response keeps r²SCAN's own gap, which is about 4.5 eV on its k-mesh, though a mesh can miss the band edges. The cell is clamped, as above its acoustic resonances, so the part that a piezoelectric strain adds is left out.", "r in pm/V, with its electrons' and its ions' parts in brackets, and x along a and z along c: r₂₂ = −5.26 (+0.11, −5.37), r₁₃ = +2.46 (−0.10, +2.56), r₅₁ = +2.23 (−0.11, +2.33), r₃₃ = −0.20 (−1.14, +0.95), and symmetry gives the rest.", "The largest coefficient for any polarisation of the light and direction of the field is 6.46 pm/V, for light polarised at θ = 72° from z and φ = 30° from x, and a field at θ = 70° from z and φ = 30° from x. The clamped permittivity along that field is 48.3.", "Of that coefficient, taken as positive, the electrons give −0.22 pm/V and the ions +6.68. The ions' largest part comes from the vibration at 43 cm⁻¹ (+6.28 pm/V, with its kinetic energy 52% on F and 41% on In). An assumed error of 0.06 eV/Å² in the force constants could change the largest r by about 1.92 pm/V.", "The electrons' refractive index n at low frequency is 1.705 for light polarised across c and 1.660 along it. A field E changes the refractive index n by −n³rE/2.", "The product n³r reaches 31.8 pm/V, for about the same light and field as r.", "The ratio of n³r to the clamped permittivity along the field reaches 0.94 pm/V, for light polarised at θ = 80° from z and φ = 29° from x, and a field at θ = 22° from z and φ = 32° from x. There n is 1.704, the clamped permittivity is 23.4, and r is 4.43 pm/V, of which the electrons give −0.17 pm/V and the ions +4.61. The ions' largest parts come from the vibrations at 43 cm⁻¹ (+2.60 pm/V, with its kinetic energy 52% on F and 41% on In) and 78 cm⁻¹ (+1.46 pm/V, with 78% on Ga). An assumed error of 0.06 eV/Å² in the force constants could change the r in the largest n³r over the permittivity by about 0.97 pm/V."]}, "run_times": {"this_property": ["r²SCAN DFPT Raman tensors and χ⁽²⁾ with their ground state (9 atoms, 3×3×3 k-mesh, 4×4×4 k-mesh for the density and further k-points of its own for the field's response): 60 s on 16 vCPUs (Intel Xeon).", "r²SCAN DFPT Γ-point phonons, permittivity and Born charges with their ground state (9 atoms, 80 k-points, further k-points of its own for the field's response): 14 s on 16 vCPUs (AMD EPYC).", "Together these used 20 vCPU-minutes."]}}